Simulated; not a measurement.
{"formula": "KSrNb2O6F", "space_group": "Immm", "property": "Seebeck coefficient against doping and temperature", "of": {"carriers": "holes"}, "method": {"name": "Boltzmann equation at a constant relaxation time, on r²SCAN's bands with spin–orbit coupling", "program": "The DFT code and BoltzTraP2 26.3.1", "known_error": "In our only tests with gaps over 1 eV in r²SCAN, on three oxides and TiCoSb, whose gaps reach 2.2 eV, it fell short of all 14 measured coefficients, typically by a third. Our checks add no k-points between the lines that a note describes, so a value can occasionally be off by several times what they show, above all where many bands cross near an edge, as in a supercell."}, "notes": ["Each mass is that of one parabolic band with as many holes and the same conductivity or Seebeck coefficient.", "While one sign of carrier conducts, the coefficient depends on how the relaxation time changes with energy, and not on its length. The second set of values has scattering in proportion to the density of states, which in doped crystals missed measurements by more, nearly always falling short, and sometimes had the wrong sign.", "The highest power factor is sought among the dopings of 10¹⁷ to 10²¹ per cm³ that give the coefficient the carriers' own sign, and leave the Fermi level within 0.5 eV of the gap.", "Doping only moves the Fermi level in the static crystal's bands, which is crude at 10²¹ per cm³. Phonon drag and polarons are left out, and whether the crystal can be so doped or so heated isn't calculated.", "The remaining notes are on the crystal's structure and ground state.", "The gap in r²SCAN is typically 20 to 30% too narrow, by our tests."], "caution": "Some of these results are doubtful; see the notes after them.", "values": {"net_doping_per_cm3": [1e+18, 1e+19, 1e+20, 1e+21], "seebeck_coefficient_microvolt_per_K": {"300 K": [594, 396, 206, 55], "600 K": [676, 478, 282, 102], "900 K": [719, 520, 323, 133]}, "seebeck_coefficient_with_scattering_by_density_of_states_microvolt_per_K": {"300 K": [556, 358, 166, 51], "600 K": [646, 448, 255, 97], "900 K": [699, 501, 306, 127]}, "seebeck_coefficient_by_axis_microvolt_per_K": {"a": {"300 K": [594, 396, 206, 55], "600 K": [675, 477, 281, 98], "900 K": [716, 518, 321, 130]}, "b": {"300 K": [594, 397, 206, 55], "600 K": [677, 479, 283, 106], "900 K": [721, 523, 326, 137]}, "c": {"300 K": [null, null, null, null], "600 K": [null, null, null, null], "900 K": [null, null, null, null]}}, "conductivity_over_relaxation_time_1e18_per_ohm_m_s": {"300 K": [0.019, 0.19, 1.9, 18], "600 K": [0.018, 0.18, 1.8, 18], "900 K": [0.018, 0.18, 1.8, 18]}, "conductivity_over_relaxation_time_by_axis_1e18_per_ohm_m_s": {"a": {"300 K": [0.029, 0.29, 2.8, 27], "600 K": [0.028, 0.28, 2.8, 26], "900 K": [0.027, 0.27, 2.7, 26]}, "b": {"300 K": [0.028, 0.28, 2.8, 26], "600 K": [0.027, 0.27, 2.7, 26], "900 K": [0.027, 0.27, 2.7, 27]}, "c": {"300 K": [null, null, null, null], "600 K": [null, null, null, null], "900 K": [null, null, null, null]}}, "fermi_level_below_the_valence_band_top_eV": {"300 K": [-0.12, -0.06, 0.01, 0.16], "600 K": [-0.29, -0.17, -0.04, 0.15], "900 K": [-0.47, -0.29, -0.11, 0.14]}, "conductivity_mass_in_electron_masses": {"300 K": [1.5, 1.5, 1.5, 1.6], "600 K": [1.5, 1.5, 1.6, 1.6], "900 K": [1.6, 1.6, 1.6, 1.6]}, "seebeck_mass_in_electron_masses": {"300 K": [2.2, 2.2, 2.2, 1.9], "600 K": [2.1, 2.1, 2.0, 1.8], "900 K": [1.9, 1.9, 1.9, 1.7]}, "highest_power_factor_over_relaxation_time_1e10_W_per_m_K2_s": {"300 K": 9.0, "600 K": 21, "900 K": 32}, "doping_at_that_power_factor_per_cm3": {"300 K": 3e+20, "600 K": 5e+20, "900 K": 7e+20}, "seebeck_coefficient_at_that_power_factor_microvolt_per_K": {"300 K": 139, "600 K": 158, "900 K": 160}, "gap_of_these_bands_eV": 2.41}, "structure": {"cell": {"a": 3.861, "b": 7.682, "c": 22.413}, "sites": [["K", "4i", 0, 0, 0.2351], ["Sr", "2a", 0, 0, 0], ["Sr", "2d", 0.5, 0, 0.5], ["Nb", "8l", 0, 0.2529, 0.3929], ["O", "4i", 0, 0, 0.4091], ["O", "4j", 0.5, 0, 0.0794], ["O", "8l", 0, 0.248, 0.0847], ["O", "8l", 0, 0.2743, 0.3146], ["F", "4h", 0, 0.2321, 0.5]], "relaxed_in": "r²SCAN", "starting_structure": "a measured one from the Crystallography Open Database"}, "ground_state": {"method": "r²SCAN", "program": "dft", "energy_above_hull_meV_per_atom": 1, "magnetic_order": "none"}, "notes_on_the_results": {"notes": ["The bands have a gap of 2.41 eV, against a gap of 2.41 eV without spin–orbit coupling.", "Within 0.3 eV of their top, the valence bands have maxima at the zone-boundary point k = (0.5, 0, 0.5) (one valley) and at the zone-boundary point k = (0.5, 0, 0.5) (one valley, 0.06 eV lower). Here k is in the reciprocal axes of the conventional cell. Valleys with a barrier of under 15 meV between them count as one. Where two bands cross, the interpolation can make the crossing look like a valley.", "The sums count the calculated bands' states within 1.2 eV of the band edges, with BoltzTraP2's limit on the Fermi function's argument (fd._FD_XMAX) set to 60. For the second set, our script finds the mean squared velocity at each energy in bins of 0.005 meV, on up to eight randomly shifted k-meshes.", "BoltzTraP2 interpolated the bands from 462 k-points that symmetry leaves distinct, and misses further points near the edges by about 1 meV. The crystal's lattice planes lie up to 11.2 Å apart, so each k-point near a band edge was put on a line of 16 across the zone, at right angles to those planes. As a check, the sums were repeated with lines of half as many, and with a Fourier series that is smoother from one line to the next, each time with other random shifts. That changes the given tables of Seebeck coefficients and conductivities by 1% or less, with a coefficient's size taken as at least 86 μV/K and at most 500. Any that it changes by over 5%, or doesn't give, is null, as is an axis's coefficient wherever its conductivity is. So is any mass or power factor that rests on one, or itself changes by over 10%, or whose best doping isn't settled.", "The values without an axis are for grains of all orientations side by side. It can conduct under 5% as well along c as it does at best, so the coefficient there is of little use."]}, "run_times": {"this_property": ["r²SCAN+SOC single point with band energies, 3 runs (22 atoms, 36 k-points): from 25 s (bands at 32 k-points) to 63 s (bands at 107 k-points) on 16 vCPUs (AMD EPYC), summing to 2.0 min.", "r²SCAN+SOC single point with band energies, 2 runs (22 atoms, 36 k-points, bands at 152 k-points): 92 s to 2.8 min each on 16 vCPUs (Intel Xeon).", "BoltzTraP2, band interpolation and Boltzmann transport, 3 runs (22 atoms, 9 bands): from 11 s (254 irreducible k-points) to 16 s (462 irreducible k-points) on 4 vCPUs (Intel Xeon), summing to 41 s.", "BoltzTraP2, band interpolation and search for valleys (22 atoms, 9 bands, 164 irreducible k-points): 3 s on 4 vCPUs (AMD EPYC).", "Together these used 1.8 vCPU-hours."]}}